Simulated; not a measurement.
{"formula": "CeBiNSe2", "space_group": "P4/nmm", "property": "orbital make-up of the electronic states", "method": {"name": "r²SCAN+rVV10, with Löwdin's projections of the states", "program": "our DFT code", "known_error": "In our tests on 61 crystals, our DFT code and VASP agreed within 0.05 eV on a centre and 1 point on a share nine times in ten, but another choice of orbitals often changes a share by 10 to 60% of itself, and typically moves a centre by 0.1 eV, or by 0.3 for an early metal's d and 0.7 for a metal's p."}, "notes": ["Our DFT code projects the states on free atoms' orbitals, made orthogonal by Löwdin's method, and our own script averages over energy, so counts and shares are approximate.", "A shell's centre is the mean energy of the middle 80% of its filled states, over all its element's atoms, and its marks are the means around their 10% and 90% points. Its count includes its share of the bonds, so a formally empty shell has one too.", "What a shell has below the lowest energy that is counted, as in the 2s bands of N, O and F, is left out, so its count can be short.", "Energies are from the valence-band top, and states are counted down to −12 eV, or −17 for Bi 6s. A shell may have gaps between its marks, so its centre is a mean and needn't be a level. Weight in a distant band can pull a mark far out, and the centre too.", "The shares of the highest filled and the lowest empty state are means over any states that are degenerate with them. Those within 0.3 eV can differ, since a flatter band nearby can outweigh that state.", "The rest of the states lies in shells that aren't named, such as most elements' outer s, or in no orbital, as between the atoms. Most metals' empty p shells aren't projected on, so their neighbours' counts and shares take in part of that weight.", "The d shell of Ce is wide enough to take in part of the neighbours' states, so its weight in the filled states can be too high.", "These states are calculated without spin–orbit coupling, which would split Bi 6p, Ce 4f and Se 4p, and could mix or swap the make-up of the band edges.", "The remaining notes are on the crystal's structure and ground state.", "The ground state's two gaps alone don't show whether spin–orbit coupling has inverted the bands.", "Without spin–orbit coupling, the gap in r²SCAN+rVV10 of a compound of Pb, Bi or Po can be far wider than the real one, as it is in PbTe and Bi₂Te₃.", "With spin–orbit coupling a gap in r²SCAN+rVV10 is usually too narrow, unless the bands are inverted, so it needn't be nearer the real one than the gap without."], "structure": {"origin_choice": 2, "cell": {"a": 4.035, "c": 14.668}, "sites": [["Ce", "2c", 0.25, 0.25, 0.0755], ["Bi", "2c", 0.25, 0.25, 0.6372], ["N", "2a", 0.75, 0.25, 0], ["Se", "2c", 0.25, 0.25, 0.4002], ["Se", "2c", 0.25, 0.25, 0.8176]], "relaxed_in": "r²SCAN+rVV10", "starting_structure": "a calculated one, made by putting other elements into a structure from the Materials Project or the Crystallography Open Database and relaxing it with the learned potential PET-OMat"}, "values": {"filled_shells": {"Ce 5d": {"electrons_per_atom": 1.8, "centre_eV": -2.71, "lower_mark_eV": -8.4, "upper_mark_eV": -1.3}, "Ce 4f": {"electrons_per_atom": 1.0, "centre_eV": -1.11, "lower_mark_eV": -2.4, "upper_mark_eV": -0.4}, "Bi 6s": {"electrons_per_atom": 1.9, "centre_eV": -10.62, "lower_mark_eV": -13.9, "upper_mark_eV": -4.0}, "Bi 6p": {"electrons_per_atom": 2.0, "centre_eV": -3.5, "lower_mark_eV": -5.1, "upper_mark_eV": -1.4}, "N 2p": {"electrons_per_atom": 3.7, "centre_eV": -1.79, "lower_mark_eV": -3.0, "upper_mark_eV": -0.6}, "Se 4p": {"electrons_per_atom": 4.5, "centre_eV": -2.25, "lower_mark_eV": -4.5, "upper_mark_eV": -0.8}}, "shares_within_0.3_eV_of_the_valence_band_top_percent": {"Se 4p": 49, "N 2p": 26, "Ce 4f": 19, "Bi 6s": 1, "Bi 6p": 1, "Ce 5d": 1, "the rest": 3}, "shares_within_0.3_eV_of_the_conduction_band_bottom_percent": {"Bi 6p": 54, "Ce 4f": 18, "Se 4p": 13, "Ce 5d": 1, "Bi 6s": 1, "the rest": 13}, "shares_of_the_highest_filled_state_percent": {"Se 4p": 52, "N 2p": 26, "Ce 4f": 19, "the rest": 2}, "shares_of_the_lowest_empty_state_percent": {"Bi 6p": 57, "Se 4p": 12, "Ce 4f": 11, "Ce 5d": 1, "the rest": 19}}, "ground_state": {"method": "r²SCAN+rVV10", "program": "our DFT code", "energy_above_hull_meV_per_atom": 30, "magnetic_order": "none"}, "run_times": {"this_property": ["Our DFT code, r²SCAN+rVV10 single point with density of states (10 atoms, 147 k-points, 784-point k-mesh for the density of states): 32 s on 16 vCPUs (Intel Xeon)."]}}